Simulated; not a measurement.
{"formula": "VWIr2", "space_group": "Cmmm", "property": "plasma frequency and Fermi velocity", "method": {"name": "r²SCAN", "program": "The DFT code and BoltzTraP2 26.3.1", "known_error": "In our tests on 28 metals, its plasma frequencies missed the measured ones by 13% in the median and were mostly too high, most of all in the magnets Fe and FeSn, at 1.7 and 2.6 times the measured."}, "notes": ["BoltzTraP2 interpolated the bands from 553 irreducible k-points. The sums over the Fermi surface are at 300 K, without spin–orbit coupling. The plasma frequency is Drude's, unscreened. All electrons are taken to have one mean free path λ, which isn't calculated. Correlations that make electrons heavier are left out."], "structure": {"cell": {"a": 5.483, "b": 7.605, "c": 2.748}, "sites": [["V", "2a", 0, 0, 0], ["W", "2b", 0.5, 0, 0], ["Ir", "4f", 0.25, 0.25, 0.5]], "relaxed_in": "r²SCAN", "starting_structure": "a calculated one from the Alexandria database"}, "values": {"plasma_frequency_eV": 6.75, "rms_fermi_velocity_1e5_m_per_s": 5.86, "resistivity_times_mean_free_path_1e-16_ohm_m2": 6.99, "lowest_plasma_frequency_eV": 6.31, "highest_plasma_frequency_eV": 7.05, "resistivity_times_mean_free_path_along_best_axis_1e-16_ohm_m2": 6.13, "resistivity_times_mean_free_path_along_worst_axis_1e-16_ohm_m2": 8.72}, "ground_state": {"method": "r²SCAN", "program": "dft", "energy_above_hull_meV_per_atom": 38, "magnetic_order": "none"}, "notes_on_the_results": {"notes": ["The plasma frequency is 7.05 eV along c, 6.86 along a and 6.31 along b, with a root mean square of 6.75. On their own k-mesh, these sums have 0.73 states per eV and atom at the Fermi level.", "The resistivity times λ is 6.13 × 10⁻¹⁶ Ω m² along c, 6.61 along a and 8.72 along b, with a harmonic mean of 6.99."]}, "run_times": {"this_property": ["r²SCAN single point with band energies, 3 runs (4 atoms, 686 k-points): from 13 s (bands at 217 k-points) to 14 s (bands at 553 k-points) on 4 vCPUs (AMD EPYC), summing to 40 s.", "BoltzTraP2, band interpolation and Boltzmann transport, 2 runs (4 atoms, 7 bands): 13 s (217 irreducible k-points) and 14 s (553 irreducible k-points) on 4 vCPUs (AMD EPYC).", "Together these used 4.5 vCPU-minutes."]}}